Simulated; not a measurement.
{"material": "amorphous SiO₂/largely crystalline HfO₂ with an oxide layer of 50% Be and 50% Tm", "family": "dipole layers between amorphous silica and largely crystalline hafnia", "design": {"dopant": "Be", "codopant": "Tm", "share": 50}, "added_cations_1e14_per_cm2": {"Be": 3.63, "Tm": 3.63}, "method": "Learned potentials made this structure. NEP89 quenched the two films, and PET-MAD relaxed them, and then, with every mass set to 25 u, melted the middle of the stack at 5000 K, held it at 3200 K for 4.5 ps, cooled it to 1400 K in 9 ps and then to 100 K, and relaxed it. r²SCAN in our DFT code at 500 eV (PAW, Γ point, dipole correction) then relaxed it for up to 12 steps, towards 0.12 eV/Å. Atoms tagged 0 stayed where the potentials put them, and those tagged 2 moved as one body. The undoped stacks' and crystalline oxides' values were calculated beforehand in our DFT code, with the same PAW files. A threshold shift is the vacuum step of a blank, which is the same stack with a layer of HfO₂, less this stack's. The learned potential is poor for open 4f shells, so it melted Lu in place of Tm, and only the DFT relaxation tells the two apart. There Tm is trivalent, with its 4f electrons held in the core, so their levels are left out of the gap.", "check_against_measurements": "This method missed its check: for six elements, differences between mean shifts were 0.32 V off, where 0.25 was allowed and predicting no change gives 0.44. That supports a large change's direction, and not its size. The other quantities are unchecked. No measured shift was compared for Be. No measured shift was compared for Tm.", "limits": "There is no silicon channel, gate metal or fixed charge, and the layer was put at the interface by hand. The potentials have no explicit long-range electrostatics. PET-MAD's energies favour large dipoles more than r²SCAN's do, so it probably exaggerates differences between layers. The slab's free faces can set its gap. The melt's height is fixed by an assumed volume for each oxide, which the added thickness mostly repeats.", "note": "This is one small glass. Its step scatters from glass to glass by 0.6 to 1.2 V, depending on the layer, so only the mean of many is a prediction. A state's shares are as our DFT code divides it among the atoms, and another division would give other shares.", "caution": "Some of these results are doubtful; see the notes after them.", "zero_of_the_shifts": "The blank only adds HfO₂ to HfO₂, which should shift nothing, yet its vacuum step lies 0.26 ± 0.05 V from that of the stack with no layer, for an unknown cause. So the zero of these shifts is unsure by about that much, and those from the blank were mostly more negative than the measured ones. This layer's mean shift is negative from the blank and positive from the stack with no layer, so the calculation doesn't show which way it moves a threshold.", "threshold_shift_of_all_cells_V": {"mean": -0.06, "standard_error": 0.083, "cells": 127, "mean_from_the_stack_with_no_layer": 0.203}, "r2SCAN": {"vacuum_step_hafnia_less_silica_eV": -0.975, "slab_gap_eV": 3.667, "highest_filled_state_shares": {"O": 0.93, "Si": 0.06, "Hf": 0.0, "Tm": 0.01, "Be": 0.0}, "lowest_empty_state_shares": {"O": 0.43, "Si": 0.0, "Hf": 0.57, "Tm": 0.0, "Be": 0.0}, "threshold_shift_V": -0.394, "largest_force_left_eV_per_angstrom": 0.111, "dopants": {"Be": {"effective_coordination_number": 3.29, "oxygen_bond_angstrom": 1.589, "share_of_its_oxygens_on_Si": 0.5, "share_of_its_oxygens_on_Hf": 0.64}, "Tm": {"effective_coordination_number": 4.88, "oxygen_bond_angstrom": 2.208, "share_of_its_oxygens_on_Si": 0.76, "share_of_its_oxygens_on_Hf": 0.41}}, "Si_O_Si_bridges": 37, "oxygens_on_one_Si": 21, "O_O_bonds": 0}, "structure_from_the_learned_potentials": {"cell_angstrom": [10.5, 10.5, 28.0], "elements": "O O Si O O O O Si Si O O Si O O O Si O O Si Si Si O O Si O O O Si O O Si Si O O O O O Si Si O O O Si Si O O Si O O Si O O O O O O O O O Si O Si Si O O O O Si Si O O Si Hf O O O Hf Hf O O O Hf O Hf O Hf Hf O O Hf Hf O O O O Hf O O O O Hf Hf O Hf Hf O O O O O O O O O Hf Hf Hf Hf O O O O O Hf O O Hf O O O O Hf O O O Hf Hf O O O Hf O O O O O O Tm O O Tm O O Tm Be Be O O Tm O Be Be", "tags": "100010111010110001101101111100110011101101010001000101011110010100001000112212121111212222222122211212122112112211121222122111111112122211221221111111111111111111", "positions_angstrom": [[0.788, 9.879, 12.508], [0.514, 7.755, 7.838], [7.578, 5.099, 5.877], [5.448, 2.96, 7.231], [8.738, 2.861, 9.998], [6.96, 9.418, 5.66], [7.655, 8.787, 9.616], [9.673, 3.77, 12.682], [3.514, 0.016, 9.249], [1.35, 4.02, 5.293], [7.392, 4.726, 15.473], [0.034, 3.964, 6.277], [0.5, 1.166, 10.533], [2.079, 1.549, 12.735], [3.249, 5.728, 5.523], [6.077, 6.374, 8.131], [7.47, 6.648, 5.303], [9.424, 6.55, 9.134], [9.679, 1.691, 9.805], [3.808, 7.034, 6.287], [3.997, 4.425, 10.944], [4.267, 5.978, 11.11], [5.039, 7.69, 5.458], [6.721, 1.08, 15.176], [10.42, 4.366, 11.336], [6.768, 0.314, 10.849], [2.838, 0.053, 10.712], [6.054, 5.151, 14.715], [6.71, 7.757, 7.564], [0.316, 5.029, 7.468], [6.549, 10.01, 9.42], [1.554, 0.464, 11.597], [4.504, 6.445, 7.661], [2.979, 3.756, 7.364], [4.79, 0.651, 12.584], [0.922, 6.654, 15.508], [6.933, 10.355, 16.294], [4.164, 3.02, 8.188], [8.182, 7.212, 9.886], [7.053, 0.212, 13.767], [4.05, 3.232, 5.04], [1.413, 6.018, 9.817], [5.555, 2.891, 5.625], [6.178, 10.431, 12.341], [9.461, 0.794, 8.471], [3.743, 1.508, 8.596], [9.966, 0.881, 6.941], [4.92, 9.652, 9.415], [0.534, 10.145, 6.629], [2.902, 4.169, 5.773], [2.411, 9.718, 8.368], [6.648, 6.422, 9.646], [6.595, 4.036, 5.113], [2.435, 4.202, 11.349], [0.008, 2.388, 6.665], [6.121, 8.83, 12.52], [5.457, 6.012, 16.056], [9.383, 2.184, 12.721], [3.385, 6.18, 14.576], [0.559, 6.25, 8.479], [9.084, 4.483, 5.711], [4.218, 7.076, 15.612], [1.488, 8.949, 7.283], [4.434, 3.959, 9.449], [8.576, 0.774, 6.131], [6.12, 1.372, 5.45], [6.996, 5.216, 7.412], [7.029, 0.372, 6.386], [1.225, 5.293, 11.324], [2.605, 8.134, 6.397], [6.599, 0.377, 8.01], [6.583, 7.89, 5.939], [3.869, 0.167, 18.831], [8.902, 4.083, 17.124], [6.475, 5.592, 22.952], [1.556, 0.344, 21.146], [4.91, 3.401, 18.863], [2.667, 9.091, 21.428], [5.379, 9.25, 18.484], [9.333, 3.843, 20.947], [8.27, 2.015, 19.332], [7.042, 5.396, 17.48], [0.343, 8.194, 17.828], [1.93, 2.513, 17.366], [4.033, 2.094, 22.916], [3.978, 2.274, 13.316], [0.081, 0.341, 22.533], [4.086, 0.345, 20.952], [9.282, 2.094, 22.907], [2.67, 2.094, 21.437], [7.917, 5.592, 21.424], [9.28, 5.597, 22.903], [6.477, 9.087, 22.952], [3.062, 2.131, 19.269], [1.224, 2.092, 22.96], [5.332, 0.338, 22.537], [4.084, 3.841, 20.953], [2.928, 8.967, 19.372], [0.106, 9.752, 15.124], [6.802, 3.84, 21.145], [1.476, 6.407, 17.556], [5.33, 7.339, 22.53], [7.976, 7.231, 17.163], [5.331, 3.84, 22.538], [7.919, 2.091, 21.43], [8.1, 5.569, 19.292], [2.742, 6.0, 19.17], [1.553, 3.842, 21.146], [5.392, 5.664, 18.755], [2.402, 0.383, 17.419], [9.331, 7.341, 20.941], [6.803, 0.34, 21.142], [5.172, 1.629, 15.142], [3.916, 3.229, 17.171], [1.731, 4.975, 14.705], [0.078, 3.842, 22.535], [0.481, 10.17, 16.971], [2.667, 5.594, 21.43], [1.223, 5.594, 22.954], [9.335, 0.346, 20.945], [7.925, 2.091, 15.406], [4.081, 7.339, 20.946], [6.476, 2.088, 22.956], [7.135, 0.072, 18.319], [3.366, 7.32, 17.008], [0.024, 5.74, 18.77], [9.609, 3.915, 18.885], [1.526, 4.488, 16.769], [6.481, 3.521, 17.781], [0.347, 3.776, 13.912], [4.972, 8.378, 15.142], [0.078, 7.341, 22.527], [7.952, 9.003, 19.341], [1.55, 7.342, 21.135], [4.033, 9.09, 22.902], [7.917, 9.091, 21.422], [4.302, 7.366, 18.896], [6.379, 6.306, 13.642], [6.801, 7.341, 21.135], [1.225, 9.089, 22.952], [9.142, 7.422, 18.731], [9.282, 9.092, 22.898], [4.032, 5.594, 22.908], [8.827, 7.571, 13.873], [1.214, 6.227, 12.673], [5.073, 3.937, 14.476], [0.588, 1.63, 16.168], [0.339, 8.036, 13.802], [0.353, 2.327, 18.791], [9.361, 0.164, 18.006], [0.259, 1.361, 14.06], [4.741, 3.4, 11.93], [2.847, 3.033, 14.932], [5.923, 6.938, 11.717], [8.46, 6.354, 12.933], [4.355, 3.06, 15.677], [5.576, 1.346, 18.77], [8.158, 6.966, 11.473], [7.008, 8.508, 14.649], [8.566, 4.848, 13.054], [9.613, 1.186, 19.186], [8.163, 3.472, 15.924]]}, "structure_after_r2SCAN": {"cell_angstrom": [10.5, 10.5, 28.0], "elements": "O O Si O O O O Si Si O O Si O O O Si O O Si Si Si O O Si O O O Si O O Si Si O O O O O Si Si O O O Si Si O O Si O O Si O O O O O O O O O Si O Si Si O O O O Si Si O O Si Hf O O O Hf Hf O O O Hf O Hf O Hf Hf O O Hf Hf O O O O Hf O O O O Hf Hf O Hf Hf O O O O O O O O O Hf Hf Hf Hf O O O O O Hf O O Hf O O O O Hf O O O Hf Hf O O O Hf O O O O O O Tm O O Tm O O Tm Be Be O O Tm O Be Be", "tags": "100010111010110001101101111100110011101101010001000101011110010100001000112212121111212222222122211212122112112211121222122111111112122211221221111111111111111111", "positions_angstrom": [[0.724, 10.127, 12.407], [0.514, 7.755, 7.838], [7.578, 5.099, 5.877], [5.448, 2.96, 7.231], [8.861, 3.092, 9.705], [6.96, 9.418, 5.66], [7.6, 8.816, 9.624], [9.719, 4.049, 12.636], [3.513, 0.022, 9.252], [1.35, 4.02, 5.293], [7.416, 5.161, 15.355], [0.034, 3.964, 6.277], [0.587, 1.406, 10.42], [2.138, 1.743, 12.639], [3.249, 5.728, 5.523], [6.077, 6.374, 8.131], [7.47, 6.648, 5.303], [9.445, 6.566, 9.145], [9.735, 1.854, 9.686], [3.808, 7.034, 6.287], [4.088, 4.603, 10.894], [4.327, 6.165, 10.961], [5.039, 7.69, 5.458], [6.815, 1.514, 15.043], [10.483, 4.579, 11.28], [6.842, 0.513, 10.755], [2.835, 0.097, 10.706], [6.085, 5.552, 14.575], [6.71, 7.757, 7.564], [0.316, 5.029, 7.468], [6.563, 10.08, 9.431], [1.57, 0.662, 11.525], [4.504, 6.445, 7.661], [2.979, 3.756, 7.364], [4.852, 0.938, 12.466], [0.969, 6.991, 15.364], [7.04, 10.818, 16.183], [4.164, 3.02, 8.188], [8.194, 7.24, 9.867], [7.151, 0.618, 13.666], [4.05, 3.232, 5.04], [1.503, 6.092, 9.762], [5.555, 2.891, 5.625], [6.267, 10.746, 12.283], [9.461, 0.794, 8.471], [3.743, 1.508, 8.596], [9.966, 0.881, 6.941], [4.935, 9.682, 9.481], [0.534, 10.145, 6.629], [2.902, 4.169, 5.773], [2.411, 9.718, 8.368], [6.68, 6.43, 9.632], [6.595, 4.036, 5.113], [2.547, 4.389, 11.434], [0.008, 2.388, 6.665], [6.258, 9.163, 12.526], [5.541, 6.521, 15.86], [9.418, 2.468, 12.609], [3.432, 6.598, 14.434], [0.559, 6.25, 8.479], [9.084, 4.483, 5.711], [4.256, 7.536, 15.436], [1.488, 8.949, 7.283], [4.416, 3.999, 9.422], [8.576, 0.774, 6.131], [6.12, 1.372, 5.45], [6.996, 5.216, 7.412], [7.029, 0.372, 6.386], [1.313, 5.46, 11.299], [2.605, 8.134, 6.397], [6.599, 0.377, 8.01], [6.583, 7.89, 5.939], [4.005, 0.649, 18.657], [9.065, 4.56, 16.9], [6.594, 6.086, 22.77], [1.675, 0.838, 20.964], [5.019, 3.885, 18.697], [2.786, 9.585, 21.246], [5.494, 9.727, 18.34], [9.452, 4.337, 20.766], [8.382, 2.46, 19.136], [7.118, 5.907, 17.316], [0.457, 8.619, 17.689], [2.047, 2.929, 17.185], [4.152, 2.588, 22.735], [4.02, 2.544, 13.217], [0.2, 0.835, 22.352], [4.205, 0.839, 20.77], [9.401, 2.588, 22.726], [2.789, 2.588, 21.255], [8.036, 6.086, 21.243], [9.399, 6.091, 22.722], [6.596, 9.581, 22.771], [3.164, 2.607, 19.09], [1.343, 2.586, 22.779], [5.451, 0.832, 22.356], [4.203, 4.335, 20.771], [3.026, 9.466, 19.193], [0.172, 10.078, 15.035], [6.922, 4.334, 20.964], [1.572, 6.816, 17.406], [5.449, 7.833, 22.349], [8.06, 7.74, 16.97], [5.45, 4.334, 22.356], [8.038, 2.585, 21.248], [8.203, 6.071, 19.102], [2.848, 6.478, 19.013], [1.672, 4.336, 20.965], [5.486, 6.191, 18.56], [2.552, 0.823, 17.235], [9.45, 7.835, 20.759], [6.922, 0.834, 20.961], [5.253, 2.023, 14.992], [4.051, 3.689, 17.004], [1.801, 5.324, 14.558], [0.197, 4.336, 22.354], [0.623, 10.576, 16.844], [2.786, 6.088, 21.249], [1.342, 6.088, 22.773], [9.454, 0.84, 20.764], [7.99, 2.554, 15.266], [4.2, 7.833, 20.765], [6.595, 2.582, 22.775], [7.291, 0.596, 18.201], [3.429, 7.789, 16.84], [0.119, 6.189, 18.612], [9.691, 4.373, 18.683], [1.655, 4.899, 16.643], [6.644, 4.032, 17.706], [0.414, 4.043, 13.84], [4.996, 8.844, 14.96], [0.197, 7.835, 22.346], [8.072, 9.485, 19.169], [1.669, 7.836, 20.954], [4.152, 9.584, 22.721], [8.036, 9.585, 21.241], [4.394, 7.88, 18.718], [6.468, 6.608, 13.426], [6.92, 7.835, 20.954], [1.344, 9.583, 22.771], [9.243, 7.894, 18.559], [9.401, 9.586, 22.716], [4.151, 6.088, 22.726], [8.802, 7.865, 13.834], [1.287, 6.453, 12.601], [5.085, 4.36, 14.369], [0.682, 2.003, 16.035], [0.314, 8.322, 13.718], [0.456, 2.793, 18.622], [9.506, 0.61, 17.855], [0.297, 1.655, 13.959], [4.899, 3.636, 11.879], [2.9, 3.358, 14.823], [5.888, 7.348, 11.552], [8.301, 6.602, 12.956], [4.418, 3.468, 15.517], [5.696, 1.847, 18.607], [8.141, 7.145, 11.451], [7.098, 8.9, 14.671], [8.625, 5.111, 13.045], [9.754, 1.669, 18.998], [8.265, 3.946, 15.753]]}, "notes_on_the_results": {"known_limit": "Where our DFT code holds a lanthanide's 4f shell in the core, it uses pslibrary's PAW files with an added f projector. That projector was set by agreement with VASP, so a repeat in VASP isn't wholly independent. "}, "run_times": ["melt and quench of 2 cells with the learned potential PET-MAD, 64 runs (162 atoms): 2,083 to 5,245 s each on 4 vCPUs (AMD EPYC, Intel Xeon).", "r²SCAN relaxation in our DFT code, 128 runs (162 atoms): 116 to 1,040 s each on 16 vCPUs (AMD EPYC, Intel Xeon).", "HSE06 single point in our DFT code, 4 runs (162 atoms): 441 to 1,067 s each on 16 vCPUs (AMD EPYC, Intel Xeon)."]}